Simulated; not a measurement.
{"material": "amorphous Ti₀.₉Tb₀.₁O₁.₉₅ on 4H-SiC", "family": "amorphous insulators on GaN and silicon carbide", "design": {"channel": "4H-SiC", "host": "Ti", "guest": "Tb", "share": 0.1, "nitrogen": 0}, "what": "one periodic stack of amorphous Ti₀.₉Tb₀.₁O₁.₉₅ and 4H-SiC(0001), with two interfaces", "formula": "Tb4Ti31C120H24O80Si120", "method": "Quenched from the melt with the learned potential PET-MAD, and partly relaxed in r²SCAN (our DFT code) with the channel's inner planes held. The barriers use this stack's line-up, HSE06 edges for the channel, and dielectric-dependent PBE0 edges for the vibrating glass. The channel is two mirrored halves, whose backs are capped with hydrogen and face each other across a gap.", "check_against_measurements": {"summary": "Barriers for holes were compared with 18 photoemission values from three groups, mostly of simple oxides on GaN. A change of insulator within one group's values was 0.63 eV off, against 1.03 eV for predicting no change, but among the metal oxides alone it was hardly better than predicting no change. Barriers for electrons failed the same check (1.6 eV off, no better than no change), and oxynitrides, the interface's own dipole and the other properties are unchecked.", "properties": {"barrier for holes": {"bar": "missed, with an error in a change of 0.63 eV, where 0.5 was allowed and predicting no change gives 1.03", "least_change_taken_as_resolved": "0.65 eV"}}, "failed": {"barrier for electrons": "an error in a change of 1.63 eV, against a bar of 0.50 and 1.60 for predicting no change"}}, "known_limit": "Against 12 measured cases on GaN and SiC, ten of this method's conduction edges were within about 0.8 eV, as often high as low. MgO's was about 3 eV too low, and that of an oxide of Al and Ti 1.5 eV too high. So a change in the barrier for electrons between insulators was no better than predicting none. Where our DFT code holds a lanthanide's 4f shell in the core, it uses pslibrary's PAW files with an added f projector. That projector was set by agreement with VASP, so a repeat in VASP isn't wholly independent.", "caveats": ["The learned potential treated Tb as Y. DFT has Tb with its 4f shell in the core, so the edges leave out any 4f levels.", "By our own rule, a cell is partly crystallised if its cations' strongest Bragg peak is over half a perfect crystal's. Glassy ones have 0.15 to 0.4 of it, and some lie between.", "The hybrid's gaps of these glasses can miss those of real films by about 2 eV either way. Silica's is 9.9 eV against a measured 8.9 (Afanas'ev and Stesmans, 2000), and MgO's barriers on GaN are 2.3 eV for holes and 0.1 for electrons, against a measured 1.2 and 2.8 (Supardan and colleagues, 2019)."], "quench_ps": 13.8, "partly_crystallised": false, "strongest_bragg_peak_of_the_cations": 0.33, "barriers_ev": {"electrons": -0.658, "holes": 2.225}, "r2scan_gap_at_one_k_point_ev": 1.573, "largest_force_left_ev_angstrom": 0.656, "structure_from_learned_potential": {"lattice_angstrom": [[9.228, 5.328, 0.0], [-9.228, 5.328, 0.0], [0.0, 0.0, 45.346]], "sites_fractional": [["Si", 0.999, 0.4999, 0.6035], ["Si", 0.1666, 0.8331, 0.6045], ["Si", 0.0002, 0.0043, 0.6038], ["Si", 0.1694, 0.3366, 0.6037], ["Si", 0.3378, 0.6684, 0.6038], ["Si", 0.3326, 0.1724, 0.6056], ["Si", 0.5018, 0.5015, 0.6042], ["Si", 0.6678, 0.8383, 0.6052], ["Si", 0.4948, 0.9996, 0.6045], ["Si", 0.6692, 0.3378, 0.6054], ["Si", 0.8359, 0.6667, 0.6055], ["Si", 0.8299, 0.1667, 0.6024], ["C", 0.1683, 0.6666, 0.5906], ["C", 0.3302, 0.0028, 0.5909], ["C", 0.1666, 0.1688, 0.5901], ["C", 0.3363, 0.5022, 0.5898], ["C", 0.5018, 0.8364, 0.5902], ["C", 0.5019, 0.3353, 0.5909], ["C", 0.6693, 0.6703, 0.5917], ["C", 0.8323, 0.0009, 0.5897], ["C", 0.6631, 0.1682, 0.5907], ["C", 0.8341, 0.5017, 0.5898], ["C", 0.0, 0.8349, 0.5913], ["C", 0.0001, 0.3338, 0.5903], ["Si", 0.167, 0.6667, 0.5489], ["Si", 0.3326, 0.0008, 0.5492], ["Si", 0.1668, 0.1669, 0.5488], ["Si", 0.334, 0.5004, 0.5486], ["Si", 0.5006, 0.8339, 0.5489], ["Si", 0.5004, 0.3335, 0.5492], ["Si", 0.6672, 0.6673, 0.5494], ["Si", 0.8328, 0.9997, 0.5485], ["Si", 0.6655, 0.167, 0.549], ["Si", 0.8331, 0.5002, 0.5488], ["Si", 0.9999, 0.8334, 0.5493], ["Si", 0.0001, 0.3334, 0.5487], ["C", 0.1667, 0.5, 0.5351], ["C", 0.3333, 0.8333, 0.5351], ["C", 0.1667, 1.0, 0.5351], ["C", 0.3333, 0.3333, 0.5351], ["C", 0.5, 0.6667, 0.5351], ["C", 0.5, 0.1667, 0.5351], ["C", 0.6667, 0.5, 0.5351], ["C", 0.8333, 0.8333, 0.5351], ["C", 0.6667, 1.0, 0.5351], ["C", 0.8333, 0.3333, 0.5351], ["C", 0.0, 0.6667, 0.5351], ["C", 0.0, 0.1667, 0.5351], ["Si", 0.1667, 0.5, 0.4933], ["Si", 0.3333, 0.8333, 0.4933], ["Si", 0.1667, 1.0, 0.4933], ["Si", 0.3333, 0.3333, 0.4933], ["Si", 0.5, 0.6667, 0.4933], ["Si", 0.5, 0.1667, 0.4933], ["Si", 0.6667, 0.5, 0.4933], ["Si", 0.8333, 0.8333, 0.4933], ["Si", 0.6667, 1.0, 0.4933], ["Si", 0.8333, 0.3333, 0.4933], ["Si", 0.0, 0.6667, 0.4933], ["Si", 0.0, 0.1667, 0.4933], ["C", 0.1667, 0.6667, 0.4794], ["C", 0.3333, 0.0, 0.4794], ["C", 0.1667, 0.1667, 0.4794], ["C", 0.3333, 0.5, 0.4794], ["C", 0.5, 0.8333, 0.4794], ["C", 0.5, 0.3333, 0.4794], ["C", 0.6667, 0.6667, 0.4794], ["C", 0.8333, 0.0, 0.4794], ["C", 0.6667, 0.1667, 0.4794], ["C", 0.8333, 0.5, 0.4794], ["C", 0.0, 0.8333, 0.4794], ["C", 0.0, 0.3333, 0.4794], ["Si", 0.1667, 0.6667, 0.4377], ["Si", 0.3333, 0.0, 0.4377], ["Si", 0.1667, 0.1667, 0.4377], ["Si", 0.3333, 0.5, 0.4377], ["Si", 0.5, 0.8333, 0.4377], ["Si", 0.5, 0.3333, 0.4377], ["Si", 0.6667, 0.6667, 0.4377], ["Si", 0.8333, 0.0, 0.4377], ["Si", 0.6667, 0.1667, 0.4377], ["Si", 0.8333, 0.5, 0.4377], ["Si", 0.0, 0.8333, 0.4377], ["Si", 0.0, 0.3333, 0.4377], ["C", 1.0, 0.5, 0.424], ["C", 0.1667, 0.8333, 0.424], ["C", 0.0, 0.0, 0.424], ["C", 0.1667, 0.3333, 0.424], ["C", 0.3333, 0.6667, 0.424], ["C", 0.3333, 0.1667, 0.424], ["C", 0.5, 0.5, 0.424], ["C", 0.6667, 0.8333, 0.424], ["C", 0.5, 1.0, 0.424], ["C", 0.6667, 0.3333, 0.424], ["C", 0.8333, 0.6667, 0.424], ["C", 0.8333, 0.1667, 0.424], ["Si", 1.0, 0.5, 0.3822], ["Si", 0.1667, 0.8333, 0.3822], ["Si", 0.0, 0.0, 0.3822], ["Si", 0.1667, 0.3333, 0.3822], ["Si", 0.3333, 0.6667, 0.3822], ["Si", 0.3333, 0.1667, 0.3822], ["Si", 0.5, 0.5, 0.3822], ["Si", 0.6667, 0.8333, 0.3822], ["Si", 0.5, 1.0, 0.3822], ["Si", 0.6667, 0.3333, 0.3822], ["Si", 0.8333, 0.6667, 0.3822], ["Si", 0.8333, 0.1667, 0.3822], ["C", 0.1667, 0.6667, 0.3683], ["C", 0.3333, 0.0, 0.3683], ["C", 0.1667, 0.1667, 0.3683], ["C", 0.3333, 0.5, 0.3683], ["C", 0.5, 0.8333, 0.3683], ["C", 0.5, 0.3333, 0.3683], ["C", 0.6667, 0.6667, 0.3683], ["C", 0.8333, 0.0, 0.3683], ["C", 0.6667, 0.1667, 0.3683], ["C", 0.8333, 0.5, 0.3683], ["C", 0.0, 0.8333, 0.3683], ["C", 0.0, 0.3333, 0.3683], ["H", 0.1667, 0.6667, 0.3447], ["H", 0.3333, 0.0, 0.3447], ["H", 0.1667, 0.1667, 0.3447], ["H", 0.3333, 0.5, 0.3447], ["H", 0.5, 0.8333, 0.3447], ["H", 0.5, 0.3333, 0.3447], ["H", 0.6667, 0.6667, 0.3447], ["H", 0.8333, 0.0, 0.3447], ["H", 0.6667, 0.1667, 0.3447], ["H", 0.8333, 0.5, 0.3447], ["H", 0.0, 0.8333, 0.3447], ["H", 0.0, 0.3333, 0.3447], ["Si", 0.9963, 0.5, 0.9996], ["Si", 0.1647, 0.8399, 0.9988], ["Si", 0.9997, 0.0084, 0.0004], ["Si", 0.1625, 0.3373, 0.9992], ["Si", 0.3335, 0.6672, 0.9985], ["Si", 0.3327, 0.1681, 0.0007], ["Si", 0.4954, 0.5007, 0.0004], ["Si", 0.6695, 0.837, 0.998], ["Si", 0.4939, 1.0, 0.9986], ["Si", 0.6663, 0.338, 0.0002], ["Si", 0.8322, 0.6661, 0.0003], ["Si", 0.8318, 0.1686, 0.9998], ["C", 0.1657, 0.6698, 0.0117], ["C", 0.3311, 0.0012, 0.0141], ["C", 0.1682, 0.1728, 0.0136], ["C", 0.33, 0.5016, 0.0139], ["C", 0.4998, 0.8353, 0.0124], ["C", 0.4988, 0.3353, 0.0142], ["C", 0.6652, 0.6678, 0.0129], ["C", 0.8312, 0.0026, 0.0141], ["C", 0.6627, 0.1671, 0.0125], ["C", 0.8329, 0.5015, 0.0146], ["C", 0.9977, 0.8365, 0.0135], ["C", 0.9974, 0.3351, 0.0142], ["Si", 0.1667, 0.6674, 0.0546], ["Si", 0.333, 0.9999, 0.0555], ["Si", 0.1671, 0.1681, 0.0554], ["Si", 0.3326, 0.5003, 0.0554], ["Si", 0.5001, 0.8337, 0.0546], ["Si", 0.4998, 0.3337, 0.0556], ["Si", 0.6665, 0.6671, 0.0551], ["Si", 0.8326, 0.0002, 0.0554], ["Si", 0.6658, 0.1663, 0.0549], ["Si", 0.8334, 0.5002, 0.0558], ["Si", 0.9997, 0.8338, 0.0552], ["Si", 0.9997, 0.3336, 0.0555], ["C", 0.1667, 0.5, 0.0693], ["C", 0.3333, 0.8333, 0.0693], ["C", 0.1667, 1.0, 0.0693], ["C", 0.3333, 0.3333, 0.0693], ["C", 0.5, 0.6667, 0.0693], ["C", 0.5, 0.1667, 0.0693], ["C", 0.6667, 0.5, 0.0693], ["C", 0.8333, 0.8333, 0.0693], ["C", 0.6667, 1.0, 0.0693], ["C", 0.8333, 0.3333, 0.0693], ["C", 0.0, 0.6667, 0.0693], ["C", 0.0, 0.1667, 0.0693], ["Si", 0.1667, 0.5, 0.1111], ["Si", 0.3333, 0.8333, 0.1111], ["Si", 0.1667, 1.0, 0.1111], ["Si", 0.3333, 0.3333, 0.1111], ["Si", 0.5, 0.6667, 0.1111], ["Si", 0.5, 0.1667, 0.1111], ["Si", 0.6667, 0.5, 0.1111], ["Si", 0.8333, 0.8333, 0.1111], ["Si", 0.6667, 1.0, 0.1111], ["Si", 0.8333, 0.3333, 0.1111], ["Si", 0.0, 0.6667, 0.1111], ["Si", 0.0, 0.1667, 0.1111], ["C", 0.1667, 0.6667, 0.125], ["C", 0.3333, 0.0, 0.125], ["C", 0.1667, 0.1667, 0.125], ["C", 0.3333, 0.5, 0.125], ["C", 0.5, 0.8333, 0.125], ["C", 0.5, 0.3333, 0.125], ["C", 0.6667, 0.6667, 0.125], ["C", 0.8333, 0.0, 0.125], ["C", 0.6667, 0.1667, 0.125], ["C", 0.8333, 0.5, 0.125], ["C", 0.0, 0.8333, 0.125], ["C", 0.0, 0.3333, 0.125], ["Si", 0.1667, 0.6667, 0.1666], ["Si", 0.3333, 0.0, 0.1666], ["Si", 0.1667, 0.1667, 0.1666], ["Si", 0.3333, 0.5, 0.1666], ["Si", 0.5, 0.8333, 0.1666], ["Si", 0.5, 0.3333, 0.1666], ["Si", 0.6667, 0.6667, 0.1666], ["Si", 0.8333, 0.0, 0.1666], ["Si", 0.6667, 0.1667, 0.1666], ["Si", 0.8333, 0.5, 0.1666], ["Si", 0.0, 0.8333, 0.1666], ["Si", 0.0, 0.3333, 0.1666], ["C", 1.0, 0.5, 0.1803], ["C", 0.1667, 0.8333, 0.1803], ["C", 0.0, 0.0, 0.1803], ["C", 0.1667, 0.3333, 0.1803], ["C", 0.3333, 0.6667, 0.1803], ["C", 0.3333, 0.1667, 0.1803], ["C", 0.5, 0.5, 0.1803], ["C", 0.6667, 0.8333, 0.1803], ["C", 0.5, 1.0, 0.1803], ["C", 0.6667, 0.3333, 0.1803], ["C", 0.8333, 0.6667, 0.1803], ["C", 0.8333, 0.1667, 0.1803], ["Si", 1.0, 0.5, 0.2221], ["Si", 0.1667, 0.8333, 0.2221], ["Si", 0.0, 0.0, 0.2221], ["Si", 0.1667, 0.3333, 0.2221], ["Si", 0.3333, 0.6667, 0.2221], ["Si", 0.3333, 0.1667, 0.2221], ["Si", 0.5, 0.5, 0.2221], ["Si", 0.6667, 0.8333, 0.2221], ["Si", 0.5, 1.0, 0.2221], ["Si", 0.6667, 0.3333, 0.2221], ["Si", 0.8333, 0.6667, 0.2221], ["Si", 0.8333, 0.1667, 0.2221], ["C", 0.1667, 0.6667, 0.236], ["C", 0.3333, 0.0, 0.236], ["C", 0.1667, 0.1667, 0.236], ["C", 0.3333, 0.5, 0.236], ["C", 0.5, 0.8333, 0.236], ["C", 0.5, 0.3333, 0.236], ["C", 0.6667, 0.6667, 0.236], ["C", 0.8333, 0.0, 0.236], ["C", 0.6667, 0.1667, 0.236], ["C", 0.8333, 0.5, 0.236], ["C", 0.0, 0.8333, 0.236], ["C", 0.0, 0.3333, 0.236], ["H", 0.1667, 0.6667, 0.2596], ["H", 0.3333, 0.0, 0.2596], ["H", 0.1667, 0.1667, 0.2596], ["H", 0.3333, 0.5, 0.2596], ["H", 0.5, 0.8333, 0.2596], ["H", 0.5, 0.3333, 0.2596], ["H", 0.6667, 0.6667, 0.2596], ["H", 0.8333, 0.0, 0.2596], ["H", 0.6667, 0.1667, 0.2596], ["H", 0.8333, 0.5, 0.2596], ["H", 0.0, 0.8333, 0.2596], ["H", 0.0, 0.3333, 0.2596], ["O", 0.3638, 0.1304, 0.7474], ["O", 0.7713, 0.4695, 0.8613], ["Ti", 0.8372, 0.2992, 0.6687], ["O", 0.8838, 0.1047, 0.7976], ["Ti", 0.4823, 0.337, 0.9402], ["O", 0.7992, 0.3466, 0.8114], ["O", 0.3689, 0.5211, 0.6882], ["Ti", 0.9481, 0.0216, 0.7667], ["O", 0.8407, 0.6528, 0.6416], ["O", 0.4705, 0.1803, 0.9159], ["Ti", 0.6141, 0.3326, 0.8844], ["O", 0.979, 0.4466, 0.6921], ["O", 0.8518, 0.3652, 0.9165], ["O", 0.1872, 0.348, 0.6393], ["Ti", 0.0669, 0.3034, 0.8777], ["O", 0.2614, 0.447, 0.8493], ["O", 0.9387, 0.3299, 0.8543], ["O", 0.9209, 0.8508, 0.7508], ["O", 0.8421, 0.1802, 0.9638], ["Tb", 0.6123, 0.4601, 0.7804], ["Ti", 0.3093, 0.3295, 0.6659], ["O", 0.8471, 0.9032, 0.6938], ["O", 0.9781, 0.6733, 0.9114], ["O", 0.471, 0.9882, 0.9621], ["Ti", 0.7365, 0.1828, 0.8425], ["O", 0.5166, 0.8829, 0.7768], ["Ti", 0.8361, 0.4978, 0.9368], ["O", 0.6577, 0.4619, 0.9165], ["O", 0.3788, 0.0517, 0.6903], ["Ti", 0.8511, 0.0091, 0.6639], ["O", 0.166, 0.8657, 0.9629], ["O", 0.3594, 0.6748, 0.6396], ["O", 0.6634, 0.3227, 0.7491], ["O", 0.0803, 0.166, 0.8544], ["Ti", 0.7614, 0.801, 0.7285], ["O", 0.4418, 0.6392, 0.9103], ["Ti", 0.3976, 0.3909, 0.8355], ["O", 0.4049, 0.7849, 0.8382], ["O", 0.8172, 0.1586, 0.6383], ["Ti", 0.4694, 0.8448, 0.7355], ["O", 0.3274, 0.1945, 0.641], ["O", 0.7627, 0.0302, 0.8514], ["O", 0.6765, 0.8413, 0.9622], ["Ti", 0.2469, 0.6056, 0.8378], ["O", 0.1486, 0.4404, 0.9097], ["Tb", 0.7184, 0.1379, 0.7697], ["O", 0.9547, 0.1817, 0.9069], ["O", 0.1582, 0.7427, 0.69], ["Ti", 0.0576, 0.2915, 0.7183], ["O", 0.0033, 0.0247, 0.9653], ["Ti", 0.3266, 0.0087, 0.934], ["O", 0.2815, 0.7609, 0.7441], ["Ti", 0.1457, 0.5877, 0.7591], ["O", 0.9885, 0.014, 0.6396], ["O", 0.7688, 0.9654, 0.7476], ["O", 0.1105, 0.6169, 0.86], ["Ti", 0.5031, 0.1782, 0.7175], ["O", 0.3523, 0.3515, 0.9183], ["O", 0.1758, 0.4668, 0.7366], ["Tb", 0.9684, 0.8571, 0.9382], ["O", 0.0987, 0.0294, 0.7944], ["O", 0.3464, 0.1674, 0.9642], ["Ti", 0.9117, 0.495, 0.8374], ["O", 0.4679, 0.9835, 0.6398], ["O", 0.5062, 0.5022, 0.6406], ["O", 0.5849, 0.0917, 0.8131], ["O", 0.1848, 0.5834, 0.7997], ["O", 0.8903, 0.2888, 0.7399], ["Ti", 0.3204, 0.4969, 0.9327], ["Ti", 0.9188, 0.0417, 0.8336], ["O", 0.3439, 0.6598, 0.9622], ["O", 0.8917, 0.8622, 0.8284], ["O", 0.4716, 0.3347, 0.8646], ["O", 0.1646, 0.9595, 0.9104], ["O", 0.3257, 0.8564, 0.9101], ["O", 0.1792, 0.2516, 0.6939], ["O", 0.4513, 0.8264, 0.6896], ["Ti", 0.4351, 0.9106, 0.8086], ["O", 0.978, 0.4867, 0.9633], ["Tb", 0.511, 0.8352, 0.9337], ["O", 0.957, 0.6546, 0.8127], ["Ti", 0.2902, 0.1019, 0.7838], ["O", 0.273, 0.9315, 0.8003], ["O", 0.1298, 0.8685, 0.8558], ["Ti", 0.3318, 0.8903, 0.6698], ["O", 0.6258, 0.174, 0.8715], ["O", 0.6682, 0.3586, 0.9643], ["O", 0.9884, 0.4913, 0.6396], ["O", 0.9018, 0.1785, 0.6874], ["Ti", 0.4956, 0.5175, 0.7223], ["Ti", 0.838, 0.4207, 0.7266], ["O", 0.8312, 0.5605, 0.6929], ["O", 0.3997, 0.2633, 0.8051], ["Ti", 0.0047, 0.6304, 0.6697], ["Ti", 0.0513, 0.8458, 0.8202], ["O", 0.4752, 0.4849, 0.9643], ["O", 0.971, 0.5681, 0.7496], ["O", 0.5401, 0.7202, 0.7303], ["O", 0.5582, 0.047, 0.7312], ["O", 0.6985, 0.2686, 0.6947], ["O", 0.6844, 0.5996, 0.7406], ["O", 0.5083, 0.3715, 0.6948], ["O", 0.8414, 0.6589, 0.964], ["O", 0.0677, 0.1716, 0.7449], ["Ti", 0.9742, 0.3065, 0.9371], ["Ti", 0.6697, 0.5124, 0.6692], ["O", 0.4238, 0.4158, 0.7536], ["O", 0.5369, 0.5375, 0.8182], ["O", 0.1508, 0.3514, 0.9631], ["O", 0.6851, 0.3541, 0.6416], ["Ti", 0.4855, 0.6898, 0.6697], ["Ti", 0.145, 0.7845, 0.8904], ["O", 0.6406, 0.6539, 0.6852], ["O", 0.1619, 0.8153, 0.6404], ["O", 0.6734, 0.8518, 0.642]]}, "structure_after_r2scan": {"lattice_angstrom": [[9.228, 5.328, 0.0], [-9.228, 5.328, 0.0], [0.0, 0.0, 45.346]], "sites_fractional": [["Si", 0.9979, 0.4959, 0.604], ["Si", 0.1657, 0.8297, 0.6051], ["Si", 0.0002, 0.0001, 0.6039], ["Si", 0.1695, 0.3326, 0.6044], ["Si", 0.3361, 0.6665, 0.6042], ["Si", 0.3333, 0.1677, 0.6046], ["Si", 0.5015, 0.5003, 0.6037], ["Si", 0.6674, 0.8344, 0.6048], ["Si", 0.4951, 0.9961, 0.605], ["Si", 0.6681, 0.3357, 0.6054], ["Si", 0.8354, 0.6648, 0.6047], ["Si", 0.83, 0.163, 0.6031], ["C", 0.1667, 0.6636, 0.5911], ["C", 0.3306, 0.9988, 0.5912], ["C", 0.1664, 0.1656, 0.5903], ["C", 0.3347, 0.5001, 0.5903], ["C", 0.5012, 0.8335, 0.5904], ["C", 0.5013, 0.3335, 0.5907], ["C", 0.6687, 0.6677, 0.5912], ["C", 0.8328, 0.9985, 0.59], ["C", 0.6634, 0.1657, 0.5915], ["C", 0.8341, 0.499, 0.59], ["C", 0.0007, 0.8326, 0.5913], ["C", 0.0001, 0.3307, 0.591], ["Si", 0.1666, 0.666, 0.5491], ["Si", 0.3325, 0.9997, 0.5493], ["Si", 0.1666, 0.1664, 0.5489], ["Si", 0.3336, 0.5, 0.5488], ["Si", 0.5005, 0.8334, 0.5489], ["Si", 0.5005, 0.3333, 0.5491], ["Si", 0.6671, 0.667, 0.5491], ["Si", 0.8329, 0.9994, 0.5486], ["Si", 0.6654, 0.1665, 0.5493], ["Si", 0.8332, 0.4997, 0.5488], ["Si", 0.0003, 0.8332, 0.5492], ["Si", 0.0002, 0.3329, 0.549], ["C", 0.1667, 0.5, 0.5351], ["C", 0.3333, 0.8333, 0.5351], ["C", 0.1667, 1.0, 0.5351], ["C", 0.3333, 0.3333, 0.5351], ["C", 0.5, 0.6667, 0.5351], ["C", 0.5, 0.1667, 0.5351], ["C", 0.6667, 0.5, 0.5351], ["C", 0.8333, 0.8333, 0.5351], ["C", 0.6667, 1.0, 0.5351], ["C", 0.8333, 0.3333, 0.5351], ["C", 0.0, 0.6667, 0.5351], ["C", 0.0, 0.1667, 0.5351], ["Si", 0.1667, 0.5, 0.4933], ["Si", 0.3333, 0.8333, 0.4933], ["Si", 0.1667, 1.0, 0.4933], ["Si", 0.3333, 0.3333, 0.4933], ["Si", 0.5, 0.6667, 0.4933], ["Si", 0.5, 0.1667, 0.4933], ["Si", 0.6667, 0.5, 0.4933], ["Si", 0.8333, 0.8333, 0.4933], ["Si", 0.6667, 1.0, 0.4933], ["Si", 0.8333, 0.3333, 0.4933], ["Si", 0.0, 0.6667, 0.4933], ["Si", 0.0, 0.1667, 0.4933], ["C", 0.1667, 0.6667, 0.4794], ["C", 0.3333, 0.0, 0.4794], ["C", 0.1667, 0.1667, 0.4794], ["C", 0.3333, 0.5, 0.4794], ["C", 0.5, 0.8333, 0.4794], ["C", 0.5, 0.3333, 0.4794], ["C", 0.6667, 0.6667, 0.4794], ["C", 0.8333, 0.0, 0.4794], ["C", 0.6667, 0.1667, 0.4794], ["C", 0.8333, 0.5, 0.4794], ["C", 0.0, 0.8333, 0.4794], ["C", 0.0, 0.3333, 0.4794], ["Si", 0.1667, 0.6667, 0.4377], ["Si", 0.3333, 0.0, 0.4377], ["Si", 0.1667, 0.1667, 0.4377], ["Si", 0.3333, 0.5, 0.4377], ["Si", 0.5, 0.8333, 0.4377], ["Si", 0.5, 0.3333, 0.4377], ["Si", 0.6667, 0.6667, 0.4377], ["Si", 0.8333, 0.0, 0.4377], ["Si", 0.6667, 0.1667, 0.4377], ["Si", 0.8333, 0.5, 0.4377], ["Si", 0.0, 0.8333, 0.4377], ["Si", 0.0, 0.3333, 0.4377], ["C", 1.0, 0.5, 0.424], ["C", 0.1667, 0.8333, 0.424], ["C", 0.0, 0.0, 0.424], ["C", 0.1667, 0.3333, 0.424], ["C", 0.3333, 0.6667, 0.424], ["C", 0.3333, 0.1667, 0.424], ["C", 0.5, 0.5, 0.424], ["C", 0.6667, 0.8333, 0.424], ["C", 0.5, 1.0, 0.424], ["C", 0.6667, 0.3333, 0.424], ["C", 0.8333, 0.6667, 0.424], ["C", 0.8333, 0.1667, 0.424], ["Si", 1.0, 0.5, 0.3822], ["Si", 0.1667, 0.8333, 0.3822], ["Si", 0.0, 0.0, 0.3822], ["Si", 0.1667, 0.3333, 0.3822], ["Si", 0.3333, 0.6667, 0.3822], ["Si", 0.3333, 0.1667, 0.3822], ["Si", 0.5, 0.5, 0.3822], ["Si", 0.6667, 0.8333, 0.3822], ["Si", 0.5, 1.0, 0.3822], ["Si", 0.6667, 0.3333, 0.3822], ["Si", 0.8333, 0.6667, 0.3822], ["Si", 0.8333, 0.1667, 0.3822], ["C", 0.1667, 0.6667, 0.3683], ["C", 0.3333, 0.0, 0.3683], ["C", 0.1667, 0.1667, 0.3683], ["C", 0.3333, 0.5, 0.3683], ["C", 0.5, 0.8333, 0.3683], ["C", 0.5, 0.3333, 0.3683], ["C", 0.6667, 0.6667, 0.3683], ["C", 0.8333, 0.0, 0.3683], ["C", 0.6667, 0.1667, 0.3683], ["C", 0.8333, 0.5, 0.3683], ["C", 0.0, 0.8333, 0.3683], ["C", 0.0, 0.3333, 0.3683], ["H", 0.1667, 0.6667, 0.3447], ["H", 0.3333, 0.0, 0.3447], ["H", 0.1667, 0.1667, 0.3447], ["H", 0.3333, 0.5, 0.3447], ["H", 0.5, 0.8333, 0.3447], ["H", 0.5, 0.3333, 0.3447], ["H", 0.6667, 0.6667, 0.3447], ["H", 0.8333, 0.0, 0.3447], ["H", 0.6667, 0.1667, 0.3447], ["H", 0.8333, 0.5, 0.3447], ["H", 0.0, 0.8333, 0.3447], ["H", 0.0, 0.3333, 0.3447], ["Si", 0.9971, 0.4986, 0.0], ["Si", 0.1657, 0.836, 0.0011], ["Si", 0.0012, 0.0019, 0.0007], ["Si", 0.1638, 0.3358, 0.9999], ["Si", 0.3357, 0.6662, 0.9981], ["Si", 0.3333, 0.1673, 0.0015], ["Si", 0.4965, 0.4985, 0.9998], ["Si", 0.671, 0.8362, 0.9971], ["Si", 0.4951, 0.9986, 0.9995], ["Si", 0.6669, 0.3372, 0.0003], ["Si", 0.8331, 0.6655, 0.9999], ["Si", 0.8343, 0.1673, 1.0], ["C", 0.1675, 0.6669, 0.0122], ["C", 0.3329, 0.0009, 0.0149], ["C", 0.1674, 0.1699, 0.0137], ["C", 0.3323, 0.5006, 0.0137], ["C", 0.502, 0.8342, 0.0121], ["C", 0.4998, 0.3346, 0.0143], ["C", 0.6655, 0.6671, 0.0122], ["C", 0.8328, 0.0004, 0.0136], ["C", 0.6649, 0.1667, 0.0123], ["C", 0.8335, 0.501, 0.0144], ["C", 0.9981, 0.8327, 0.0144], ["C", 0.9983, 0.334, 0.0144], ["Si", 0.167, 0.6663, 0.0549], ["Si", 0.3335, 0.0002, 0.056], ["Si", 0.1668, 0.1675, 0.0555], ["Si", 0.333, 0.5001, 0.0553], ["Si", 0.5006, 0.8332, 0.0546], ["Si", 0.5, 0.3337, 0.0557], ["Si", 0.6663, 0.667, 0.0548], ["Si", 0.8326, 0.9996, 0.0552], ["Si", 0.6662, 0.1664, 0.0549], ["Si", 0.8335, 0.5003, 0.0557], ["Si", 0.9993, 0.8329, 0.0557], ["Si", 0.9997, 0.3334, 0.0556], ["C", 0.1667, 0.5, 0.0693], ["C", 0.3333, 0.8333, 0.0693], ["C", 0.1667, 1.0, 0.0693], ["C", 0.3333, 0.3333, 0.0693], ["C", 0.5, 0.6667, 0.0693], ["C", 0.5, 0.1667, 0.0693], ["C", 0.6667, 0.5, 0.0693], ["C", 0.8333, 0.8333, 0.0693], ["C", 0.6667, 1.0, 0.0693], ["C", 0.8333, 0.3333, 0.0693], ["C", 0.0, 0.6667, 0.0693], ["C", 0.0, 0.1667, 0.0693], ["Si", 0.1667, 0.5, 0.1111], ["Si", 0.3333, 0.8333, 0.1111], ["Si", 0.1667, 1.0, 0.1111], ["Si", 0.3333, 0.3333, 0.1111], ["Si", 0.5, 0.6667, 0.1111], ["Si", 0.5, 0.1667, 0.1111], ["Si", 0.6667, 0.5, 0.1111], ["Si", 0.8333, 0.8333, 0.1111], ["Si", 0.6667, 1.0, 0.1111], ["Si", 0.8333, 0.3333, 0.1111], ["Si", 0.0, 0.6667, 0.1111], ["Si", 0.0, 0.1667, 0.1111], ["C", 0.1667, 0.6667, 0.125], ["C", 0.3333, 0.0, 0.125], ["C", 0.1667, 0.1667, 0.125], ["C", 0.3333, 0.5, 0.125], ["C", 0.5, 0.8333, 0.125], ["C", 0.5, 0.3333, 0.125], ["C", 0.6667, 0.6667, 0.125], ["C", 0.8333, 0.0, 0.125], ["C", 0.6667, 0.1667, 0.125], ["C", 0.8333, 0.5, 0.125], ["C", 0.0, 0.8333, 0.125], ["C", 0.0, 0.3333, 0.125], ["Si", 0.1667, 0.6667, 0.1666], ["Si", 0.3333, 0.0, 0.1666], ["Si", 0.1667, 0.1667, 0.1666], ["Si", 0.3333, 0.5, 0.1666], ["Si", 0.5, 0.8333, 0.1666], ["Si", 0.5, 0.3333, 0.1666], ["Si", 0.6667, 0.6667, 0.1666], ["Si", 0.8333, 0.0, 0.1666], ["Si", 0.6667, 0.1667, 0.1666], ["Si", 0.8333, 0.5, 0.1666], ["Si", 0.0, 0.8333, 0.1666], ["Si", 0.0, 0.3333, 0.1666], ["C", 1.0, 0.5, 0.1803], ["C", 0.1667, 0.8333, 0.1803], ["C", 0.0, 0.0, 0.1803], ["C", 0.1667, 0.3333, 0.1803], ["C", 0.3333, 0.6667, 0.1803], ["C", 0.3333, 0.1667, 0.1803], ["C", 0.5, 0.5, 0.1803], ["C", 0.6667, 0.8333, 0.1803], ["C", 0.5, 1.0, 0.1803], ["C", 0.6667, 0.3333, 0.1803], ["C", 0.8333, 0.6667, 0.1803], ["C", 0.8333, 0.1667, 0.1803], ["Si", 1.0, 0.5, 0.2221], ["Si", 0.1667, 0.8333, 0.2221], ["Si", 0.0, 0.0, 0.2221], ["Si", 0.1667, 0.3333, 0.2221], ["Si", 0.3333, 0.6667, 0.2221], ["Si", 0.3333, 0.1667, 0.2221], ["Si", 0.5, 0.5, 0.2221], ["Si", 0.6667, 0.8333, 0.2221], ["Si", 0.5, 1.0, 0.2221], ["Si", 0.6667, 0.3333, 0.2221], ["Si", 0.8333, 0.6667, 0.2221], ["Si", 0.8333, 0.1667, 0.2221], ["C", 0.1667, 0.6667, 0.236], ["C", 0.3333, 0.0, 0.236], ["C", 0.1667, 0.1667, 0.236], ["C", 0.3333, 0.5, 0.236], ["C", 0.5, 0.8333, 0.236], ["C", 0.5, 0.3333, 0.236], ["C", 0.6667, 0.6667, 0.236], ["C", 0.8333, 0.0, 0.236], ["C", 0.6667, 0.1667, 0.236], ["C", 0.8333, 0.5, 0.236], ["C", 0.0, 0.8333, 0.236], ["C", 0.0, 0.3333, 0.236], ["H", 0.1667, 0.6667, 0.2596], ["H", 0.3333, 0.0, 0.2596], ["H", 0.1667, 0.1667, 0.2596], ["H", 0.3333, 0.5, 0.2596], ["H", 0.5, 0.8333, 0.2596], ["H", 0.5, 0.3333, 0.2596], ["H", 0.6667, 0.6667, 0.2596], ["H", 0.8333, 0.0, 0.2596], ["H", 0.6667, 0.1667, 0.2596], ["H", 0.8333, 0.5, 0.2596], ["H", 0.0, 0.8333, 0.2596], ["H", 0.0, 0.3333, 0.2596], ["O", 0.4108, 0.1007, 0.7547], ["O", 0.756, 0.3073, 0.8595], ["Ti", 0.8613, 0.2968, 0.67], ["O", 0.9027, 0.0245, 0.8019], ["Ti", 0.4847, 0.3316, 0.9382], ["O", 0.8696, 0.2989, 0.8032], ["O", 0.3624, 0.5015, 0.6871], ["Ti", 0.9498, 0.9441, 0.7663], ["O", 0.8401, 0.653, 0.6409], ["O", 0.4652, 0.1574, 0.9197], ["Ti", 0.6184, 0.2574, 0.8909], ["O", 0.9825, 0.4394, 0.6946], ["O", 0.8533, 0.3479, 0.9174], ["O", 0.1872, 0.336, 0.6401], ["Ti", 0.0995, 0.2684, 0.8801], ["O", 0.2834, 0.3902, 0.8521], ["O", 0.9461, 0.2312, 0.8558], ["O", 0.9165, 0.7883, 0.7428], ["O", 0.8496, 0.1767, 0.964], ["Tb", 0.5557, 0.3671, 0.775], ["Ti", 0.3152, 0.3137, 0.6647], ["O", 0.8348, 0.8956, 0.6951], ["O", 0.9557, 0.6559, 0.9126], ["O", 0.472, 0.9866, 0.9632], ["Ti", 0.7383, 0.102, 0.8605], ["O", 0.5297, 0.868, 0.7796], ["Ti", 0.8375, 0.4879, 0.9369], ["O", 0.6567, 0.4258, 0.9126], ["O", 0.3967, 0.0165, 0.6953], ["Ti", 0.8495, 0.9949, 0.6635], ["O", 0.1721, 0.858, 0.9655], ["O", 0.353, 0.675, 0.6405], ["O", 0.6831, 0.2824, 0.7516], ["O", 0.1098, 0.1169, 0.8611], ["Ti", 0.7494, 0.7505, 0.7258], ["O", 0.455, 0.6516, 0.9112], ["Ti", 0.3993, 0.31, 0.8394], ["O", 0.4163, 0.7242, 0.8388], ["O", 0.8206, 0.1518, 0.6393], ["Ti", 0.4779, 0.8112, 0.7369], ["O", 0.3333, 0.1839, 0.6405], ["O", 0.7811, 0.9548, 0.8633], ["O", 0.6839, 0.844, 0.9604], ["Ti", 0.2679, 0.5389, 0.8332], ["O", 0.1558, 0.4284, 0.9101], ["Tb", 0.7519, 0.0922, 0.7762], ["O", 0.981, 0.1613, 0.9116], ["O", 0.1652, 0.7251, 0.6902], ["Ti", 0.0709, 0.2314, 0.7196], ["O", 0.0049, 0.0006, 0.9653], ["Ti", 0.3075, 0.9936, 0.9402], ["O", 0.2911, 0.7307, 0.7457], ["Ti", 0.1675, 0.5435, 0.757], ["O", 0.989, 0.0003, 0.6402], ["O", 0.7694, 0.9021, 0.7523], ["O", 0.1079, 0.5074, 0.8509], ["Ti", 0.5408, 0.1343, 0.7203], ["O", 0.3603, 0.3542, 0.9161], ["O", 0.183, 0.4172, 0.7332], ["Tb", 0.9071, 0.8493, 0.934], ["O", 0.0833, 0.9073, 0.7904], ["O", 0.3433, 0.1661, 0.9649], ["Ti", 0.9169, 0.4064, 0.8343], ["O", 0.4706, 0.9761, 0.6406], ["O", 0.5059, 0.5048, 0.6404], ["O", 0.6234, 0.0423, 0.8265], ["O", 0.2224, 0.5226, 0.7944], ["O", 0.9041, 0.2381, 0.7413], ["Ti", 0.3332, 0.5067, 0.9328], ["Ti", 0.9403, 0.9999, 0.8409], ["O", 0.3489, 0.6597, 0.9619], ["O", 0.9334, 0.826, 0.8408], ["O", 0.484, 0.2472, 0.8656], ["O", 0.1426, 0.9461, 0.9131], ["O", 0.3117, 0.8444, 0.9161], ["O", 0.1952, 0.2145, 0.6941], ["O", 0.4605, 0.8007, 0.6912], ["Ti", 0.4616, 0.8747, 0.8148], ["O", 0.9788, 0.4847, 0.9636], ["Tb", 0.5278, 0.8671, 0.9293], ["O", 0.9442, 0.5856, 0.82], ["Ti", 0.2826, 0.0243, 0.7842], ["O", 0.2997, 0.8916, 0.8071], ["O", 0.1606, 0.7992, 0.8584], ["Ti", 0.3406, 0.8649, 0.67], ["O", 0.6297, 0.0707, 0.8932], ["O", 0.6679, 0.3588, 0.9643], ["O", 0.9861, 0.4835, 0.6409], ["O", 0.9296, 0.1765, 0.6867], ["Ti", 0.4773, 0.4769, 0.7201], ["Ti", 0.8614, 0.3749, 0.731], ["O", 0.8352, 0.5611, 0.6908], ["O", 0.3475, 0.1823, 0.8068], ["Ti", 0.009, 0.634, 0.6687], ["Ti", 0.0558, 0.7752, 0.8249], ["O", 0.4776, 0.4792, 0.9634], ["O", 0.99, 0.5244, 0.754], ["O", 0.5267, 0.676, 0.7349], ["O", 0.6017, 0.0149, 0.7319], ["O", 0.7134, 0.2496, 0.6963], ["O", 0.6562, 0.5433, 0.7402], ["O", 0.5082, 0.3629, 0.69], ["O", 0.8386, 0.6609, 0.9634], ["O", 0.0719, 0.1057, 0.7472], ["Ti", 0.9868, 0.2996, 0.9372], ["Ti", 0.6763, 0.5025, 0.6677], ["O", 0.3873, 0.3519, 0.7482], ["O", 0.5364, 0.4474, 0.8196], ["O", 0.1547, 0.3484, 0.9637], ["O", 0.6805, 0.3547, 0.6417], ["Ti", 0.4846, 0.6668, 0.6681], ["Ti", 0.1371, 0.786, 0.8976], ["O", 0.6376, 0.6439, 0.6873], ["O", 0.1612, 0.8093, 0.6414], ["O", 0.673, 0.8421, 0.6417]]}, "definitions": "The barrier for holes is the channel's valence edge less the insulator's, and that for electrons is the insulator's conduction edge less the channel's. By our own rule, the glass's valence edge passes over one filled level for every 20 anions, which in oxides usually puts it 0.2 to 0.7 eV under the highest, and with nitrogen can put it further. Its conduction edge passes over up to as many empty levels that are spread over fewer than ten atoms.", "run_times": ["r²SCAN and HSE06 on the channel's crystal in our DFT code (8 atoms): 8 s on 16 vCPUs (Intel Xeon).", "melt, quench and vibrations of the glass with PET-MAD, 6 runs (106 atoms): 2,047 to 2,187 s each on 4 vCPUs (AMD EPYC).", "r²SCAN relaxation of the glass in our DFT code, 6 runs (106 atoms): 229 to 1,179 s each on 16 vCPUs (AMD EPYC, Intel Xeon).", "levels of the glass in our DFT code, once with HSE06 and twice with dielectric-dependent PBE0, 6 runs (106 atoms): 291 to 486 s each on 16 vCPUs (AMD EPYC, Intel Xeon).", "melt and quench of the insulator on the channel with PET-MAD, 10 runs (283 atoms): 989 to 1,533 s each on 16 vCPUs (AMD EPYC, Intel Xeon).", "r²SCAN relaxation of the stack in our DFT code, 10 runs (379 atoms): 213 to 399 s each on 16 vCPUs (AMD EPYC, Intel Xeon)."]}